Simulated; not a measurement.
{"formula": "SrMg2Rh", "space_group": "Cmcm", "property": "electric field gradients and quadrupole couplings", "method": {"name": "r²SCAN", "program": "dft", "known_error": "In our tests on 74 crystals, 83 quadrupole couplings of various elements lay typically 10% from the measured ones, and within 25% four times in five, though small ones can be far off."}, "notes": ["The gradients are for atoms at rest. Vzz is the tensor's principal value of largest size. A coupling is the size of eQVzz/h, for the isotope's tabulated quadrupole moment Q (Stone, IAEA, INDC(NDS)-0833, 2021)."], "caution": "Some of these results are doubtful; see the notes after them.", "values": {"sites": {"Sr": {"Vzz_1e21_V_per_m2": 6.5, "asymmetry": 0.83, "isotope": "87Sr", "quadrupole_coupling_size_MHz": 47.9, "highest_NQR_line_MHz": 7.52}, "Mg": {"Vzz_1e21_V_per_m2": 1.46, "asymmetry": 0.44, "Vzz_axis": "at 74° to its shortest bond (to Rh)", "isotope": "25Mg", "quadrupole_coupling_size_MHz": 7.02, "highest_NQR_line_MHz": 2.04}, "Rh": {"Vzz_1e21_V_per_m2": -1.39, "asymmetry": 0.63}}}, "structure": {"cell": {"a": 4.334, "b": 11.247, "c": 8.034}, "sites": [["Sr", "4c", 0, 0.0522, 0.25], ["Mg", "8f", 0, 0.3283, 0.0632], ["Rh", "4c", 0, 0.7699, 0.25]], "relaxed_in": "r²SCAN", "starting_structure": "a calculated one from the Open Quantum Materials Database"}, "ground_state": {"method": "r²SCAN", "program": "dft", "energy_above_hull_meV_per_atom": 0, "magnetic_order": "none"}, "notes_on_the_results": {"notes": ["At Sr and Rh, a coarser mesh of k-points may change the gradient by up to a quarter, or by 0.04 × 10²¹ V/m² where it is small.", "Where the asymmetry is near 1, Vzz's sign and axis say little."]}, "run_times": {"this_property": ["r²SCAN single point with electric field gradients, 2 runs (8 atoms): 12 s (960 k-points) and 18 s (2,160 k-points) on 16 vCPUs (AMD EPYC)."]}}